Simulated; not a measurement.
{"formula": "Ba3Tb2P4S16", "space_group": "Pbcn", "property": "relaxed structure and ground state", "method": {"name": "r²SCAN", "program": "VASP 6.6.1", "in_general": "The crystal is relaxed with density functional theory in VASP, a plane-wave PAW code, using r²SCAN, a meta-GGA functional, with spin. DFT starts from a learned potential's guess (PET-MAD or PET-OMat) where that lies near the starting structure, and from the starting structure too where the guess goes far. A few collinear magnetic orders are tried wherever a moment survives, and the relaxation keeps the starting symmetry unless such an order lowers it. All this is at 0 K, for perfectly ordered crystals, without zero-point energy, spin–orbit coupling, a Hubbard U or long-range dispersion forces. VASP gives the energies, forces and stresses, and our own optimiser moves the atoms and the cell, with the stress corrected for the finite cutoff.", "caveats": ["Holding 4f in the core leaves false steps in formation energy. Beyond La's own error against measurement, our sesquioxides in plain r²SCAN are bound too weakly by 0.4 eV for each Pr, 0.2 for Nd and 0.1 for Sm, Gd or Lu, and too strongly by 0.1 for Tb to Er and 0.25 for Tm.", "The steps are smaller in halides and alloys. The energy above competing phases mostly cancels these steps. A frozen 4f shell overstates the lanthanides' contraction. In our r²SCAN tests against measured cells, insulators' volumes were typically 2% too large with Pr or Nd and 1 to 2% too small with Dy to Tm, against 0.5% too large with Y, La or Lu.", "Our PAW files hold the 4f electrons of Tb in the core, as those of a trivalent ion, so its 4f moments and levels are left out unless a method treats that shell by name."]}, "notes": ["Tb is calculated as trivalent, with its 4f electrons held in the core, so their moment and levels are left out.", "Holding 4f in the core leaves false steps in formation energy. Beyond La's own error against measurement, our sesquioxides in plain r²SCAN are bound too weakly by 0.4 eV for each Pr, 0.2 for Nd and 0.1 for Sm, Gd or Lu, and too strongly by 0.1 for Tb to Er and 0.25 for Tm. The steps are smaller in halides and alloys. The energy above competing phases mostly cancels these steps. A frozen 4f shell overstates the lanthanides' contraction. In our r²SCAN tests against measured cells, insulators' volumes were typically 2% too large with Pr or Nd and 1 to 2% too small with Dy to Tm, against 0.5% too large with Y, La or Lu."], "values": {"volume_Å3_per_atom": 25.42, "density_g_per_cm3": 3.57, "band_gap_eV": 2.74, "least_direct_gap_eV": 2.75, "magnetic_order_without_4f_moments": "none"}, "structure": {"cell": {"a": 19.29, "b": 10.357, "c": 12.725}, "sites": [["Ba", "4c", 0, 0.1169, 0.25], ["Ba", "8d", 0.2272, 0.2107, 0.608], ["Tb", "8d", 0.0735, 0.3719, 0.8875], ["P", "8d", 0.1029, 0.4956, 0.1399], ["P", "8d", 0.131, 0.0627, 0.9514], ["S", "8d", 0.0171, 0.3881, 0.0998], ["S", "8d", 0.0323, 0.1193, 0.9148], ["S", "8d", 0.0688, 0.3205, 0.6692], ["S", "8d", 0.1468, 0.0696, 0.1116], ["S", "8d", 0.15, 0.1146, 0.3941], ["S", "8d", 0.1522, 0.4344, 0.2688], ["S", "8d", 0.1675, 0.4945, 0.5146], ["S", "8d", 0.1917, 0.2077, 0.8864]], "relaxed_in": "r²SCAN", "starting_structure": "a measured one from the Crystallography Open Database", "before_relaxation": {"space_group": "Pbcn", "cell": {"a": 19.113, "b": 10.261, "c": 12.616}, "sites": [["Ba", "4c", 0, 0.1196, 0.25], ["Ba", "8d", 0.2278, 0.2111, 0.6112], ["Tb", "8d", 0.0736, 0.3715, 0.887], ["P", "8d", 0.1027, 0.4954, 0.1397], ["P", "8d", 0.1312, 0.0609, 0.9514], ["S", "8d", 0.0163, 0.3868, 0.1001], ["S", "8d", 0.0316, 0.1175, 0.9142], ["S", "8d", 0.0695, 0.3189, 0.6675], ["S", "8d", 0.1469, 0.0689, 0.1127], ["S", "8d", 0.1503, 0.1181, 0.3945], ["S", "8d", 0.1528, 0.4327, 0.2698], ["S", "8d", 0.1684, 0.4938, 0.5139], ["S", "8d", 0.1929, 0.2058, 0.8854]]}}, "measured": ["The calculation began from the structure of COD 4000674 (Klawitter et al., Chemistry of Materials, 2005, doi:10.1021/cm051860n)."], "notes_on_the_results": {"notes": ["Relaxed Ba₃Tb₂P₄S₁₆: space group Pbcn, 100 atoms in the primitive cell, 25.42 Å³ per atom, 3.57 g/cm³", "Neighbours: Ba1 has 8 S at 3.28 to 3.43 Å [distorted BaS₈ cube]. Ba2 has 9 S at 3.25 to 3.61 Å. Tb has 8 S at 2.76 to 3.04 Å. P1 and P2 have 4 S at 2.00 to 2.08 Å. S1 and S3 have 1 P at 2.05 to 2.06 Å, 2 Tb at 2.83 to 3.04 Å and 1 Ba at 3.35 to 3.41 Å. S2 and S6 have 1 P at 2.00 to 2.05 Å, 1 Tb at 2.76 to 2.93 Å and 1 Ba at 3.28 to 3.44 Å. S4 has 1 P at 2.06 Å and 3 Ba (1 at 3.29, 1 at 3.33 and 1 at 3.37 Å). S5 has 1 P at 2.01 Å and 2 Ba at 3.26 and 3.43 Å. S7 and S8 have 1 P at 2.03 to 2.08 Å, 1 Tb at 2.80 to 2.85 Å and 2 Ba at 3.25 to 3.61 Å. The shortest Ba–P distance is 3.89 Å.", "Formation energy: −1.388 eV per atom, from bcc Ba (space group Im-3m), hcp Tb (space group P6_3/mmc; taken without spin, though weak 5d moments would lower it by about 20 meV per atom), black P (space group Cmce; measured enthalpies usually start from red P or else from white P, which lies higher) and orthorhombic S₈ (space group Fddd).", "Magnetism: no moments survive from a start with parallel spins. Tb's 4f moment is left out, since its 4f electrons are held in the core.", "Band gap (r²SCAN): 2.74 eV, indirect, from Γ to a point near k = (0.03, 0.27, 0.27). At their nearest, the two edges' k-points lie 0.21 Å⁻¹ apart. The least direct gap is 2.75 eV, at a point near k = (0, 0, 0.17). Here k is in the reciprocal axes of the conventional cell."]}, "run_times": {"this_calculation": ["The learned potential PET-OMat, first guess at the structure, which DFT may not use (100 atoms): 12 s on 4 vCPUs (Intel Xeon).", "VASP, r²SCAN single point, 2 runs (100 atoms): 50 min (4 k-points, spin-polarised, light settings) and 2.0 h (12 k-points) on 16 vCPUs (AMD EPYC).", "The learned potential PET-OMat, finite-difference Hessian to precondition DFT's relaxation (100 atoms): 31 s on 4 vCPUs (AMD EPYC).", "VASP, r²SCAN relaxation (100 atoms, 4 k-points, 4 steps): 57 min on 32 vCPUs (AMD EPYC).", "VASP, r²SCAN single point with band energies (100 atoms, 4 k-points, bands at 73 k-points): 4.2 h on 16 vCPUs (Intel Xeon).", "Together these used 143 vCPU-hours."]}}